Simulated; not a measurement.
{"formula": "Rb3Re2OBr10", "space_group": "I4/mmm", "property": "magnetic ground state among collinear orders", "method": {"name": "r²SCAN+rVV10", "program": "dft", "known_error": "On insulators without a U in our tests, it told rightly whether a magnet has a net moment or is an antiferromagnet in 124 of 135, missed measured ordered moments by 0.4 μB on average, and gave an order to 9 of 22 that really have none. Its competing phases and elements may have used any of our builds. Put on one zero, their energies agreed within 0.13 meV per atom in nine of ten, but about one magnetic run in fifty ended in another state."}, "notes": ["The moments are spins alone, and a site's is that within a sphere whose radius is about 0.4 of its atom's shortest bond. That holds only a third to three quarters of a 4d or 5d ion's spin.", "A label such as Br2 counts that element's sites, in the structure's order.", "The values with spin–orbit coupling rest on a further run, with no atom moved and the spins started along c. All the others leave it out.", "Without a U, the gap in r²SCAN+rVV10 of a compound with moments on an open d shell can be several times too narrow.", "The magnetic orders were compared without spin–orbit coupling, which is strong on Re, and can change which is lowest."], "caution": "Some of these results are doubtful; see the notes after them.", "values": {"magnetic_order": "antiferromagnetic", "kind_of_order_is_decided_in_this_method": false, "net_moment_μB_per_formula_unit": 0.0, "site_moments_μB": {"Re": [1.02, -1.02, 0.57, -0.57], "O": [0.07, -0.07], "Br2": [0.05, -0.05, 0.02, -0.02]}, "with_spin_orbit": {"sizes_of_spin_moments_μB": {"Re": {"from": 0.56, "to": 0.97}}}, "without_it_on_the_same_k_points": {"sizes_of_spin_moments_μB": {"Re": {"from": 0.57, "to": 1.01}}}, "list_of_orders_from_another_structure_or_filling": [{"order": "the ground state's order (spins opposed in all of the Re–Re pairs at 3.69 Å and none at 7.42 Å)", "energy_meV_per_magnetic_atom": -52}, {"order": "spins opposed in all of the Re–Re pairs at 3.69 Å and all at 7.42 Å", "energy_meV_per_magnetic_atom": -51}, {"order": "spins opposed in none of the Re–Re pairs at 3.69 Å and half at 7.42 Å (0.3 to 0.9 μB on Re)", "energy_meV_per_magnetic_atom": -8.5}, {"order": "parallel spins (0.3 to 0.9 μB on Re)", "energy_meV_per_magnetic_atom": 0}]}, "structure": {"cell": {"a": 7.527, "c": 17.699}, "sites": [["Rb", "2a", 0, 0, 0], ["Rb", "4d", 0, 0.5, 0.25], ["Re", "4e", 0, 0, 0.3959], ["O", "2b", 0, 0, 0.5], ["Br", "4e", 0, 0, 0.2519], ["Br", "16m", 0.2355, 0.2355, 0.3893]], "relaxed_in": "r²SCAN+rVV10", "starting_structure": "a calculated one, made by putting other elements into a structure from the Materials Project or the Crystallography Open Database and relaxing it with the learned potential PET-OMat"}, "ground_state": {"method": "r²SCAN+rVV10", "program": "dft", "energy_above_hull_meV_per_atom": 58}, "notes_on_the_results": {"notes": ["By their coarse meshes of k-points, the list's energies can be several meV off.", "The runs in the list of orders had another structure, spin state or filling of the orbitals than the ground state, so their energies don't measure the coupling of its spins.", "The magnetic order is undecided, since the lowest states are too close to rank with confidence. One of them has a net moment of 1.0 μB per formula unit, and the values are for another. Spins are opposed in all of the Re–Re pairs at 3.69 Å. The spins form alternating (102) layers, 2.9 Å apart. The pairs that O bridges at over 140° are Re–O–Re at 3.69 Å (180°), all opposed.", "This is the lowest state found from 17 collinear starts. The list's distances and energies, per Re, are from rougher runs with fewer k-points, on one structure close to the final one. With the two compared states relaxed and with the full k-points, this state lies 43 meV per Re below parallel spins. The list leaves out further states, from +0.8 up.", "Parallel spins gain 24 meV per Re on leaving the crystal's symmetry, under which the electrons share a degenerate level's orbitals equally. That comes from filling some of those orbitals rather than others, together with the distortion, and mostly from the filling if the atoms hardly move. The comparison of the orders allows for it.", "A distortion to a lower symmetry shifts atoms by up to 0.03 Å, which is averaged out in the structure that is given. Before that averaging, half of Re has 1 O at 1.81 Å and half has 1 O at 1.88 Å.", "The ground state's band edges weren't searched for again with spin–orbit coupling, so its gap with that may be too wide."]}}